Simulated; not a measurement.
{"property": "formation energy and charge levels of a defect in a 2D semiconductor or insulator", "host": "monolayer InSe (GaSe type)", "formula": "InSe", "defect": "an adatom of Cl", "symbol": "Cl_ad", "series": ["Adatoms on monolayer InSe, with what is put in changing", "Monolayers with Cl as an adatom, with the host changing"], "method": "Plane-wave PAW DFT in our DFT code, on a free-standing monolayer that repeats only in its plane, with no symmetry and no vibrations. r²SCAN+rVV10 made 108 rough relaxations in a cell of 36 sites at one k-point, from different sites, remade bonds, random moves and net spins, and from the lowest neutral shapes among 120 relaxations in the learned potential PET-MAD and in another. r²SCAN+rVV10 relaxed the lowest few at each charge in the main cell of 144 sites at Γ, and HSE06, which has no dispersion here, relaxed the lowest few of those, and each charge's shape at the next. r²SCAN+rVV10 also tried HSE06's lowest. rev-vdW-DF2 relaxed only r²SCAN+rVV10's lowest, or failing that HSE06's. Each of these three functionals has its own lattice, which is held. Forces were brought under 0.025 eV/Å. The charges from −2 to +2 were tried. The screened hybrid is a single point on HSE06's structure. It is r²SCAN with a share of exact exchange that follows the sheet's calculated screening, from 14% at short range to 100% at long range. Spin–orbit coupling is only in the values that name it, which are single points with any moment along the normal. Each listed charge's lowest state in the main cell was tested by our DFT code's search for lower electronic states. A charged cell is corrected to a lone defect by our own form of the dielectric-slab correction (after Komsa and others, Phys. Rev. X 4, 031044), with r²SCAN+rVV10's static polarisabilities and the far atoms' potentials.", "lab_check_and_known_error": "This kind missed its lab check for levels, sites and ionisation energies, and passed it for the type of doping. The levels were measured by tunnelling in Mo and W dichalcogenides on substrates, while these sheets are free, and are themselves uncertain by 0.1 to 0.35 eV. With spin–orbit shifts added, HSE06's one-electron levels missed 21 measured depths by 0.30 eV on average (14% of the gap, against a mark of 10%), mostly by being shallower, and ordered 87% of clearly different pairs rightly. Its charge transition levels missed 12 by 0.29 eV (15%), the screened hybrid's by 0.27 (14%), and both ordered only 55% rightly. HSE06 had the measured type of doping in 24 of 26 cases, and the site, shape or spin in 10 of 14, some of them measured on thicker crystals, and two hosts' ionisation energies missed by 3% on average. Before doubtful measurements were set aside those were 25 of 29, 10 of 15 and, for three hosts, 6%. No formation energy was checked against a measurement. In r²SCAN+rVV10, and mostly in Mo and W dichalcogenides, a cell about twice as large moved formation energies and levels by 0.02 eV on average (under 1% of the mean energy or gap), though a shallow carrier's can move by 0.2. In that functional VASP repeated 49 formation energies to 0.02 eV on average (0.7% of their mean size), and 99 levels to under 0.01 eV (0.3% of the gap). In 59 cases from across this kind, a search with three times the starts found an HSE06 state that was over 0.1 eV lower (4% of a typical gap) at 10 of 195 charges, by up to 0.85 eV, though at none in a Mo or W dichalcogenide.", "definitions": "A defect counts as named while its guests stay near their sites and no other atom leaves its own by most of a bond. Other defects of the same atoms, such as swaps, weren't searched in full. Charge transition levels are thermodynamic, between the lowest shapes and spins found at each charge, and include the weakly screened energy of charging a sheet in vacuum. Of the band gaps, only the screened hybrid's and G₀W₀'s have that energy too, so a level just beyond another method's edge (a negative depth) can be inside a free sheet's gap. The screened hybrid's depths can be a few tenths of an eV too large, as its gap is mostly wider than G₀W₀'s and lacks spin–orbit coupling. A substrate or a dielectric would narrow the gap, and make donors and acceptors shallower. A carrier spreads over the cell if its mean weight on the outer half of the atoms is over 60% of that on all. A charge that is only such a carrier isn't counted, and a method that doesn't hold a charge has no value for its levels. A defect that is positive at mid-gap acts as a donor, and one that is negative as an acceptor, while a neutral one may still be a deep trap. There two charges are given where a level lies within 0.1 eV, and a neutral defect's spread carrier counts as given up. The screening length is 2π times the in-plane polarisability. One-electron levels are Kohn–Sham eigenvalues above that method's valence band, aligned by the far atoms with no charge correction. They're among the ten bands on either side of the last filled one, less those that spread over the cell. Without spin or spin–orbit coupling each holds two electrons. HSE06's solid reservoirs have r²SCAN+rVV10's cells, which are scaled to its own minimum unless they hold layers, chains or molecules. In a limit that is rich in one of the host's elements, the monolayer sets the other's, and no further compound is considered. A method in which the monolayer is unstable against its elements has no such limits. Heights count from the bent sheet, and nearest atoms are in Å from the defect's middle, with z along the normal. Moments are Hirshfeld's. A small v is a vacancy.", "notes": ["At the charge +2, r²SCAN+rVV10 didn't hold a further hole at the defect.", "At the charge -2, r²SCAN+rVV10 didn't hold a further electron at the defect."], "host_values": {"lattice_constants_Å": {"HSE06": [4.039], "r²SCAN+rVV10": [4.007], "rev-vdW-DF2": [4.049]}, "bonds_in_HSE06_Å": {"In–Se": [2.65], "In–In": [2.8]}, "band_gap_eV": {"HSE06": 2.27, "screened hybrid": 3.18, "r²SCAN+rVV10": 2.07, "rev-vdW-DF2": 1.46, "r²SCAN+rVV10 with spin–orbit coupling": 2.05, "G₀W₀ from r²SCAN, on HSE06's structure": 3.02}, "valence_band_from_the_vacuum_eV": {"HSE06": -6.43, "screened hybrid": -6.95, "r²SCAN+rVV10": -6.27, "rev-vdW-DF2": -6.16, "r²SCAN+rVV10 with spin–orbit coupling": -6.24}, "static_screening_length_in_r²SCAN+rVV10_Å": 40.1, "carriers_trapped_by_the_perfect_sheet": {"about": "In the same cells and methods, the sheet with no defect was searched for a pair of holes or of electrons that traps itself, from joined atoms and broken bonds, and in HSE06 for a single carrier, from a few distortions. A positive depth means that they are lower trapped than in the band, and a negative one that the state is metastable. No barrier to trapping was calculated, and none of this was checked against a measurement.", "states": [{"carriers": "a hole", "structure_in_HSE06": "No bond is made or broken. The largest moment is 0.09 μB, on Se.", "transition": "(+1/0)", "above_the_valence_band_eV": {"HSE06": -0.24, "screened hybrid": 0.2}}, {"carriers": "two holes", "structure_in_HSE06": "One In lies 1.09 Å outwards from a site of In, with 3 Se at 2.52 Å. One In lies 1.09 Å outwards from a site of In, with 3 Se at 2.52 Å. Those two sites are 2.80 Å apart, one above the other.", "transition": "(+2/0)", "above_the_valence_band_eV": {"HSE06": -0.41, "screened hybrid": -0.05, "r²SCAN+rVV10": -0.74}}]}, "formation_energy_eV_per_formula_unit": {"HSE06": -1.29, "r²SCAN+rVV10": -1.2, "rev-vdW-DF2": -0.89}}, "formation_energy_when_neutral_eV": {"caution": "Some of these results are doubtful; see the notes after them.", "from Cl₂ gas": {"HSE06": 0.05, "r²SCAN+rVV10": -0.1, "rev-vdW-DF2": -0.08}, "notes_on_the_results": {"caution": ["In HSE06 the neutral adatom has moved one of the sheet's atoms 1.8 Å off its site, so this isn't a plain adatom's value."]}}, "energy_released_as_the_free_neutral_atom_joins_the_sheet_eV": {"HSE06": 1.26, "r²SCAN+rVV10": 1.41, "rev-vdW-DF2": 1.5}, "charge_with_the_Fermi_level_at_mid_gap": {"HSE06": "+1", "screened hybrid": "+1", "r²SCAN+rVV10": "+1", "rev-vdW-DF2": "+1"}, "charges_stable_within_the_gap": {"HSE06": [1, 0, -1], "screened hybrid": [1, 0, -1]}, "charge_transition_levels": [{"transition": "(+1/0)", "caution": "Some of these results are doubtful; see the notes after them.", "from_the_vacuum_eV": {"HSE06": -5.08, "screened hybrid": -5.2, "r²SCAN+rVV10": -5.11, "rev-vdW-DF2": -5.2, "r²SCAN+rVV10 with spin–orbit coupling": -5.11}, "above_the_valence_band_eV": {"HSE06": 1.35, "screened hybrid": 1.75, "r²SCAN+rVV10": 1.16, "rev-vdW-DF2": 0.96, "r²SCAN+rVV10 with spin–orbit coupling": 1.13}, "below_the_conduction_band_eV": {"HSE06": 0.92, "screened hybrid": 1.43, "r²SCAN+rVV10": 0.91, "rev-vdW-DF2": 0.5, "r²SCAN+rVV10 with spin–orbit coupling": 0.92}, "notes_on_the_results": {"caution": ["In HSE06 the neutral adatom has moved one of the sheet's atoms 1.8 Å off its site, so this isn't a plain adatom's value."]}}, {"transition": "(0/-1)", "caution": "Some of these results are doubtful; see the notes after them.", "from_the_vacuum_eV": {"HSE06": -4.93, "screened hybrid": -4.99, "r²SCAN+rVV10": -4.95, "rev-vdW-DF2": -5.09, "r²SCAN+rVV10 with spin–orbit coupling": -4.95}, "above_the_valence_band_eV": {"HSE06": 1.51, "screened hybrid": 1.95, "r²SCAN+rVV10": 1.32, "rev-vdW-DF2": 1.07, "r²SCAN+rVV10 with spin–orbit coupling": 1.29}, "below_the_conduction_band_eV": {"HSE06": 0.76, "screened hybrid": 1.22, "r²SCAN+rVV10": 0.75, "rev-vdW-DF2": 0.39, "r²SCAN+rVV10 with spin–orbit coupling": 0.75}, "notes_on_the_results": {"caution": ["In HSE06 the neutral adatom has moved one of the sheet's atoms 1.8 Å off its site, so this isn't a plain adatom's value. At the charge -1 the same atoms were 0.2 eV lower as another defect, in r²SCAN+rVV10's rough search, which isn't counted."]}}], "agreement_of_the_methods": "HSE06, r²SCAN+rVV10 and rev-vdW-DF2 all put the formation energy from the elements within 0.15 eV of zero. HSE06, screened hybrid, r²SCAN+rVV10 and rev-vdW-DF2 agree on its charge at mid-gap. From the vacuum, the 4 functionals' (+1/0) levels span 0.12 eV, or 5% of HSE06's gap. From the vacuum, the 4 functionals' (0/-1) levels span 0.16 eV, or 7% of HSE06's gap.", "states": [{"charge": 1, "method": "HSE06", "net_spin_μB": 0, "structure": "One In lies 1.54 Å outwards from a site of In, with 1 Cl at 2.34 Å and 3 Se at 2.59 (×2) and 2.64 Å. From it, that site's other neighbours are 1 In at 4.49 Å. One Se lies 0.99 Å from the sheet's middle plane, with 4 In at 2.64, 2.71 and 2.90 (×2) Å. One Cl lies 2.11 Å outwards and 0.74 Å sideways from a site of Se, with 1 In at 2.34 Å. From it, that site's other neighbours are 2 In at 4.72 Å. Those two sites are 2.64 Å apart. The sheet bends by 0.3 Å across the cell.", "Bader_charges_e": ["In +1.30", "Se -0.90", "Cl -0.59"], "one_electron_levels_in_the_gap_eV": {"HSE06": [], "r²SCAN+rVV10 with spin–orbit coupling": ["1.93 (×2): empty", "2.03 (×2): empty"]}, "charge_correction_eV": 0.65, "nearest_atoms": ["In 0.00 -1.12 2.96", "Se 0.00 0.52 0.89", "Cl 0.00 0.49 4.66", "Se 2.24 -2.42 2.97", "Se -2.24 -2.42 2.97", "In 0.00 -0.74 -1.51", "In 2.21 2.40 0.95", "In -2.21 2.40 0.95", "Se 1.94 4.57 2.42", "Se -1.94 4.57 2.42", "Se 3.94 1.29 2.57", "Se -3.94 1.29 2.57", "Se 0.00 1.40 -2.99", "In -2.12 2.53 -1.83", "In 2.12 2.53 -1.83", "In 4.05 -1.11 1.49", "In -4.05 -1.11 1.49"]}, {"charge": 0, "method": "HSE06", "net_spin_μB": 1, "structure": "One In lies 1.78 Å outwards from a site of In, with 1 Cl at 2.34 Å and 3 Se at 2.61 Å. From it, that site's other neighbours are 1 In at 4.52 Å. One Se lies 1.16 Å inwards and 0.37 Å sideways from a site of Se, with 3 In at 2.60 and 2.69 (×2) Å. One Cl lies 2.75 Å beyond the sheet's outer plane of atoms, leaning from its nearest atom, with 1 In at 2.34 Å. Those two sites are 2.64 Å apart.", "largest_moments_μB": ["In 0.43", "Se 0.15", "Se 0.15", "Se 0.09", "Se 0.08"], "Bader_charges_e": ["In +1.31", "Se -0.90", "Cl -0.60"], "one_electron_levels_in_the_gap_eV": {"HSE06": ["0.86: up, filled, 54% on Se, 46% on In", "2.07: down, empty, 50% on In, 50% on Se"], "r²SCAN+rVV10 with spin–orbit coupling": ["0.85: filled", "1.67: empty"]}, "nearest_atoms": ["In 0.00 -1.00 3.19", "Se 0.00 0.93 1.45", "Cl 0.00 -0.18 5.39", "Se 2.22 -2.34 2.91", "Se -2.23 -2.34 2.91", "In -2.16 2.51 1.20", "In 2.16 2.51 1.20", "In 0.00 -0.97 -1.33", "Se -1.98 4.74 2.59", "Se 1.98 4.74 2.59", "In 4.00 -1.03 1.42", "In -4.00 -1.03 1.43", "Se 4.01 1.32 2.64", "Se -4.01 1.32 2.64", "In -2.08 2.53 -1.59", "In 2.07 2.53 -1.59", "In 2.00 -4.54 1.45", "In -2.00 -4.54 1.45"], "next_states_found": [{"higher_by_eV": {"HSE06": 0.0}, "net_spin_μB": 1, "structure": "One In lies 1.85 Å outwards from a site of In, with 1 Cl at 2.36 Å and 3 Se at 2.61 Å. From it, that site's other neighbours are 1 In at 4.69 Å. One Cl lies 2.95 Å beyond the sheet's outer plane of atoms, in line with a site of In along the normal, with 1 In at 2.36 Å."}]}, {"charge": -1, "method": "HSE06", "net_spin_μB": 0, "structure": "One In lies 1.69 Å outwards from a site of In, with 1 Cl at 2.39 Å and 3 Se at 2.61 Å. From it, that site's other neighbours are 1 In at 3.94 Å. One Cl lies 2.83 Å beyond the sheet's outer plane of atoms, in line with a site of In along the normal, with 1 In at 2.39 Å.", "Bader_charges_e": ["In +1.28", "Cl -0.65"], "one_electron_levels_in_the_gap_eV": {"HSE06": ["0.01: filled, 64% on Se, 35% on In", "0.08 (×2): filled, 66% on Se, 34% on In", "0.64: filled, 53% on Se, 47% on In"], "r²SCAN+rVV10 with spin–orbit coupling": ["0.02 (×2): filled", "0.09 (×4): filled", "0.62 (×2): filled"]}, "charge_correction_eV": 0.77, "nearest_atoms": ["In 0.00 0.00 3.17", "Cl 0.00 0.00 5.57", "In 0.00 0.00 -0.77", "Se 0.00 2.59 2.87", "Se 2.25 -1.30 2.87", "Se -2.25 -1.30 2.86", "In 4.01 0.01 1.39", "In -2.02 3.47 1.39", "In 1.99 -3.48 1.39", "In 2.02 3.47 1.39", "In -4.01 0.02 1.39", "In -1.99 -3.48 1.39"]}], "lowest_neutral_shapes_of_the_search": [{"method": "r²SCAN+rVV10, roughly, in the small cell", "above_the_lowest_eV": 0.0, "net_spin_μB": 1, "structure": "One In lies 1.78 Å outwards from a site of In, with 1 Cl at 2.34 Å and 3 Se at 2.61 Å. From it, that site's other neighbours are 1 In at 4.37 Å. One Se lies 1.13 Å inwards and 0.35 Å sideways from a site of Se, with 3 In at 2.60 and 2.68 (×2) Å. One Cl lies 2.72 Å beyond the sheet's outer plane of atoms, leaning from its nearest atom, with 1 In at 2.34 Å. Those two sites are 2.64 Å apart."}, {"method": "r²SCAN+rVV10, roughly, in the small cell", "above_the_lowest_eV": 0.01, "net_spin_μB": 1, "structure": "One In lies 1.83 Å outwards and 0.06 Å sideways from a site of In, with 1 Cl at 2.35 Å and 3 Se at 2.60 Å. From it, that site's other neighbours are 1 In at 4.55 Å. One Cl lies 2.92 Å beyond the sheet's outer plane of atoms, in line with a site of In along the normal, with 1 In at 2.35 Å."}, {"method": "r²SCAN+rVV10, roughly, in the small cell", "above_the_lowest_eV": 0.41, "net_spin_μB": 1, "structure": "One Cl lies 2.21 Å beyond the sheet's outer plane of atoms, leaning from its nearest atom, with 1 Se at 2.56 Å."}], "run_times": ["r²SCAN+rVV10 single point in our DFT code (36 atoms): 12 s on 4 vCPUs (AMD EPYC).", "r²SCAN+rVV10 rough relaxations of the search, up to eight in turn, in our DFT code, 19 runs (37 atoms): 116 to 5,026 s each on 4 vCPUs (AMD EPYC, Intel Xeon).", "relaxations with a learned potential, and not DFT (37 atoms): 8 s on one shared H100.", "relaxations with the learned potential PET-MAD, and not DFT (37 atoms): 136 s on 16 vCPUs (AMD EPYC).", "r²SCAN+rVV10 single point in our DFT code, 5 runs (144 to 145 atoms): 79 to 198 s each on 16 vCPUs (AMD EPYC).", "r²SCAN+rVV10 relaxation in our DFT code, 9 runs (145 atoms): 153 to 16,114 s each on 16 vCPUs (AMD EPYC, Intel Xeon).", "HSE06 single point in our DFT code (144 atoms): 15 s on one H200.", "HSE06 relaxation in our DFT code, 9 runs (145 atoms): 15 to 38 s each on one H200.", "HSE06 search for a lower electronic state in our DFT code, 3 runs (145 atoms): 44 to 79 s each on one H200.", "r²SCAN+rVV10 search for a lower electronic state in our DFT code, 3 runs (145 atoms): 245 to 470 s each on 16 vCPUs (AMD EPYC).", "screened hybrid single point in our DFT code (144 atoms): 53 s on one H200.", "screened hybrid single point with a search for a lower electronic state in our DFT code, 3 runs (145 atoms): 68 to 163 s each on one H200.", "rev-vdW-DF2 single point in our DFT code (144 atoms): 48 s on 16 vCPUs (AMD EPYC).", "rev-vdW-DF2 relaxation with a search for a lower electronic state in our DFT code, 3 runs (145 atoms): 232 to 539 s each on 16 vCPUs (AMD EPYC, Intel Xeon).", "r²SCAN+rVV10 spin–orbit single point in our DFT code (144 atoms): 18 s on one H200.", "r²SCAN+rVV10 spin–orbit single point with a search for a lower electronic state in our DFT code, 3 runs (145 atoms): 20 to 46 s each on one H200.", "HSE06 search for a lower electronic state in our DFT code, in which at least one calculation stopped for want of memory (145 atoms): 1,828 s on 16 vCPUs (Intel Xeon).", "HSE06 search for a lower electronic state in our DFT code (145 atoms): 53 s on one H100.", "r²SCAN+rVV10 search for a lower electronic state in our DFT code, in which at least one calculation stopped for want of memory (145 atoms): 308 s on 16 vCPUs (AMD EPYC).", "r²SCAN+rVV10 search for a lower electronic state in our DFT code (145 atoms): 16 s on one H200."]}